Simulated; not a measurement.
{"formula": "Zn2BrCl3", "space_group": "Pmm2", "property": "relaxed structure and formation energy", "method": {"name": "r²SCAN+rVV10", "program": "dft", "known_error": "On layered crystals in our tests, it missed measured formation enthalpies by 0.08 eV per atom and volumes by 1.9% on average. Its competing phases and elements may have used any of our builds. Put on one zero, their energies agreed within 0.13 meV per atom in nine of ten, but about one magnetic run in fifty ended in another state."}, "notes": ["A learned potential took the relaxation's first steps, and DFT finished it. No distortion of lower symmetry was looked for, except any that an order of spins or orbitals brings, so the crystal may be unstable against one.", "The hull is built from a list of measured and predicted phases of these elements, in the same method. Most of those were relaxed by a learned potential and then loosely by DFT, which in a few left the potential's cell as it was.", "A label such as Zn1 counts that element's sites, in the structure's order.", "The formation energy is relative to hcp Zn, solid Br₂ and Cl₂ molecules.", "Our list of phases has no other structure of this formula, so none was compared.", "The gap of a halide in r²SCAN+rVV10 is typically 25 to 35% too narrow, by our tests."], "structure": {"cell": {"a": 3.69, "b": 3.735, "c": 10.734}, "sites": [["Zn", "1a", 0, 0, 0], ["Zn", "1d", 0.5, 0.5, 0.4847], ["Br", "1b", 0, 0.5, 0.8594], ["Cl", "1b", 0, 0.5, 0.3607], ["Cl", "1c", 0.5, 0, 0.125], ["Cl", "1c", 0.5, 0, 0.6073]], "relaxed_in": "r²SCAN+rVV10", "before_relaxation": {"source": "a calculated one from the Open Quantum Materials Database", "space_group": "Pmm2", "cell": {"a": 3.738, "b": 3.793, "c": 11.796}, "sites": [["Zn", "1a", 0, 0, 0], ["Zn", "1d", 0.5, 0.5, 0.4947], ["Br", "1b", 0, 0.5, 0.8715], ["Cl", "1b", 0, 0.5, 0.3813], ["Cl", "1c", 0.5, 0, 0.1147], ["Cl", "1c", 0.5, 0, 0.6065]]}}, "values": {"formation_energy_eV_per_atom": -1.316, "energy_above_hull_meV_per_atom": 4, "cohesive_energy_eV_per_atom": 2.78, "band_gap_eV": 3.57, "gap_is_direct": false, "least_direct_gap_eV": 3.72, "density_g_per_cm3": 3.56, "volume_Å3_per_atom": 24.66, "magnetic_order": "none", "dimensions_of_bonding": 2, "is_polar": true, "nearest_neighbours_Å": {"Zn–Cl": 2.28, "Zn–Br": 2.4}, "neighbours": {"Zn1": "2 Cl at 2.28 Å and 2 Br at 2.40 Å [ZnCl₂Br₂ tetrahedron, angles 102 to 112°]", "Zn2": "4 Cl at 2.28 Å [ZnCl₄ tetrahedron]", "Br": "2 Zn at 2.40 Å (102° apart)", "Cl1": "2 Zn at 2.28 Å (108° apart)", "Cl2": "2 Zn at 2.28 Å (108° apart)", "Cl3": "2 Zn at 2.28 Å (110° apart)"}, "shortest_distances_of_other_pairs_Å": {"Zn–Zn": 3.69}, "lowest_mixture_of_other_formulas": [{"formula": "ZnCl2", "space_group": "P4_2/nmc", "share_of_atoms": 0.75, "formation_energy_eV_per_atom": -1.424, "structure_is_from": "the Materials Project"}, {"formula": "ZnBr2", "space_group": "I4_1/acd", "share_of_atoms": 0.25, "formation_energy_eV_per_atom": -1.011, "structure_is_from": "the Materials Project"}], "energy_above_that_mixture_meV_per_atom": 4}, "notes_on_the_results": {"notes": ["Through its 2 Br and 2 Cl, Zn1 shares corners with 4 Zn (Zn–Cl/Br–Zn 102 to 108°). Through its 4 Cl, Zn2 shares corners with 4 Zn (Zn–Cl–Zn 108 to 110°).", "The strongest bonds, judged by their lengths, form layers, and the shortest contact between those is Cl–Cl at 3.65 Å.", "No moments survive from a start with parallel spins.", "The band gap is indirect, from the zone-boundary point k = (0, 0.5, 0) to Γ. The least direct gap lies at Γ. Here k is in the reciprocal axes of the conventional cell."]}, "run_times": {"relaxation_and_ground_state": ["The learned potential PET-MAD, first guess at the structure, which DFT may not use (6 atoms): 13 s on 4 vCPUs (AMD EPYC).", "r²SCAN+rVV10 single point (6 atoms, 72 k-points, spin-polarised): 6 s on 4 vCPUs (AMD EPYC).", "r²SCAN+rVV10 relaxation (6 atoms, 72 k-points, 7 steps): 23 s on 4 vCPUs (Intel Xeon).", "r²SCAN+rVV10 relaxation (6 atoms, 270 k-points, 3 steps): 5 s on 16 vCPUs (AMD EPYC).", "r²SCAN+rVV10 single point with band energies, 3 runs (6 atoms, 72 k-points): from 6 s (bands at 18 k-points) to 16 s (bands at 111 k-points) on 4 vCPUs (Intel Xeon), summing to 31 s.", "Together these used 6.2 vCPU-minutes."]}}